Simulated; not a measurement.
{"title": "The residual resistivity of Mo (bcc) with N between the sites, 3.0 for each 100 of all its sites", "composition, at.%": {"Mo": 97.1, "N": 2.9}, "the perfect crystal": "Mo (bcc), Im-3m (229)", "series": ["The residual resistivity of Mo (bcc) with N between the sites", "The residual resistivity of Mo (bcc) with defects, about 3 for each 100 of all the crystal's sites", "The residual resistivity of conductors with N between the sites, about 3 for each 100 of all the crystal's sites"], "method": "The Kubo–Greenwood formula, summed by our own script on the levels and velocities of plane-wave PAW DFT in VASP 6.6.1, in r²SCAN, PBEsol and LDA, all on structures that PBEsol relaxed at 520 eV on 2×2×2 k-points. Each method has one self-consistent run on each cell, on 8 other inequivalent k-points, at 400 eV, with a Gaussian smearing of 0.1 eV and the PBE PAW datasets N and Mo. The runs have no spin, and no moments were tried. A periodic cell conducts perfectly by itself, so each one's conductivity, as a mean over directions, was summed with an added scattering rate η of 0.1 to 0.5 eV (a Lorentzian's half width), and fitted to 1/(ρ + aη) + cη. The result is the cells' mean ρ, and the extrapolation is our own. The atoms are at rest, so it leaves out phonons, as well as grain boundaries, surfaces, spin–orbit coupling and localisation beyond the cell.", "structures found by": "Three supercells of different shapes each had 200 Mo sites. In each, 6 N atoms were put at random, but at least 2.45 Å apart, on images of one place. That place is the lowest that the learned potential PET-MAD found for a lone one, by relaxing it from 3 holes and points between neighbours. Each cell was shaken and relaxed on PET-MAD, and PBEsol then relaxed its atoms and its cell. The disorder is frozen in, and wasn't annealed. We didn't calculate whether the crystal would hold so much, or would hold it in this form, so a real film may instead have other defects, clusters or a second phase.", "our tests": "We compared about 680 of our results with about 3 defects for each 100 sites, in PBEsol, with the dilute limit by another method and program, which they needn't match exactly. In hosts with ample carriers, about 530 defects with no spin gave a median of 0.99 times that limit, with four fifths between 0.78 and 1.22 times, and all between 0.3 and 2.5. Another 70 weak scatterers, whose limit is under 5 µΩ·cm, gave 0.8 to 2.3 times, and 34 that were run with spin 0.2 to 1.9. In semimetals and other hosts with few carriers, 46 gave 0.1 to 3.3 times. That leaves out the cases that we call unresolved and ten whose guests lay in another place, and no larger amount was compared. The functionals share these errors, so their spread is no bound on them.", "lab check": "This method narrowly passed its lab check on crystals. r²SCAN (or PBEsol, for three with moments) was off by a factor of 1.32 on average, where our limit for passing is 1.35, against the measured residual resistivities of 21 crystals with 2 to 26% of vacancies or solutes. It gave 0.6 to 1.3 times the measured value, but 3.5 times for one nitride whose perfect crystal is unstable. It put in the right order all ten pairs that differ only in amount, and whose measured values differ by over 20%. None had interstitials or exchanged atoms, and none was of NiAl, TiN, Ru, Mo, Rh or Ir.", "results": {"r²SCAN": {"the residual resistivity, in µΩ·cm": 20.1, "the same from each cell alone, µΩ·cm": [19.0, 20.9, 20.3], "the same from η of 0.2 to 0.6 eV, µΩ·cm": 21.2, "the same for the perfect crystal, which should give zero, µΩ·cm": 0.1, "states at the Fermi level, per eV and atom": 0.59, "the perfect crystal's states there": 0.52}, "PBEsol": {"the residual resistivity, in µΩ·cm": 19.3, "the same from each cell alone, µΩ·cm": [17.6, 20.3, 20.0], "the same from η of 0.2 to 0.6 eV, µΩ·cm": 20.4, "the same for the perfect crystal, which should give zero, µΩ·cm": 0.1, "states at the Fermi level, per eV and atom": 0.64, "the perfect crystal's states there": 0.57}, "LDA": {"the residual resistivity, in µΩ·cm": 19.0, "the same from each cell alone, µΩ·cm": [17.4, 20.0, 19.8], "the same from η of 0.2 to 0.6 eV, µΩ·cm": 20.1, "the same for the perfect crystal, which should give zero, µΩ·cm": 0.1, "states at the Fermi level, per eV and atom": 0.65, "the perfect crystal's states there": 0.57}}, "the methods' range, as % of their mean": 6, "the resistivity over the number of defects for each 100 of all the sites, µΩ·cm": {"r²SCAN": 6.7, "PBEsol": 6.4, "LDA": 6.3}, "each element's rough share of the states at the Fermi level within the atoms' spheres, in r²SCAN, %": {"Mo": 100, "N": 0}, "the relaxed cells, in PBEsol": {"density, g/cm³": 10.4, "the perfect crystal's density, g/cm³": 10.5, "swelling over the perfect crystal with as many sites, % by volume (unsure by 0.5 points or more)": 1.5, "a guest's mean number of host atoms within 1.25 times its distance from the second nearest": {"Mo": 6.0}, "the largest principal strain of any cell against the perfect crystal, at equal volumes, % (unsure by up to 2 points)": 0.6, "rms move of the atoms from their sites, Å": 0.11, "shortest and typical distance from an atom of the first element to the nearest of the second, Å": {"N–N": [3.03, 4.3], "N–Mo": [1.94, 1.95], "Mo–Mo": [2.47, 2.67]}}, "the first cell": {"vectors, Å": [[-3.152, -6.251, -12.55], [3.153, -12.503, 6.275], [-14.172, -1.561, 4.702]], "atoms, Å": [["N", -9.52, -7.81, 6.24], ["N", -7.89, -12.49, -6.3], ["N", -3.15, -15.63, 1.58], ["N", -11.09, -10.95, 3.12], ["N", -12.58, -17.21, -1.55], ["N", -6.32, -10.93, 4.71], ["Mo", -9.37, -18.77, -3.16], ["Mo", -7.81, -17.17, -4.71], ["Mo", -6.26, -15.61, -6.27], ["Mo", -6.27, -18.76, -3.13], ["Mo", -4.71, -17.21, -4.71], ["Mo", -3.23, -15.63, -6.3], ["Mo", -1.61, -14.03, -7.86], ["Mo", -1.6, -17.23, -4.68], ["Mo", -14.16, -14.05, -4.73], ["Mo", -12.73, -12.11, -6.28], ["Mo", -0.36, -15.63, -6.25], ["Mo", -12.6, -15.7, -3.07], ["Mo", -11.11, -14.09, -4.74], ["Mo", -9.84, -12.5, -6.29], ["Mo", -7.87, -10.98, -7.81], ["Mo", -6.3, -9.39, -9.4], ["Mo", -4.72, -7.83, -10.97], ["Mo", -12.57, -18.71, -0.03], ["Mo", -10.62, -17.17, -1.57], ["Mo", -9.38, -15.59, -3.2], ["Mo", -7.89, -14.02, -4.78], ["Mo", -5.93, -12.48, -6.27], ["Mo", -4.68, -10.91, -7.86], ["Mo", -3.16, -9.35, -9.42], ["Mo", -7.73, -17.18, -1.57], ["Mo", -6.28, -15.6, -3.17], ["Mo", -4.68, -14.06, -4.7], ["Mo", -3.05, -12.48, -6.28], ["Mo", -1.57, -10.91, -7.85], ["Mo", -4.7, -17.22, -1.61], ["Mo", -3.15, -15.63, -3.24], ["Mo", -1.58, -14.03, -4.69], ["Mo", 0.0, -15.62, -3.15], ["Mo", -15.76, -9.32, -6.28], ["Mo", -14.14, -7.8, -7.85], ["Mo", -14.23, -10.85, -4.69], ["Mo", -12.61, -9.24, -6.28], ["Mo", -10.99, -7.79, -7.85], ["Mo", -14.17, -14.05, -1.61], ["Mo", -12.62, -12.48, -3.15], ["Mo", -11.05, -10.86, -4.71], ["Mo", -9.46, -9.34, -6.27], ["Mo", -7.86, -7.84, -7.83], ["Mo", -6.28, -6.27, -9.41], ["Mo", -12.57, -15.66, -0.05], ["Mo", -10.98, -14.05, -1.63], ["Mo", -9.47, -12.49, -3.18], ["Mo", -7.86, -10.96, -4.76], ["Mo", -6.26, -9.35, -6.27], ["Mo", -4.71, -7.81, -7.83], ["Mo", -3.13, -6.24, -9.41], ["Mo", -10.96, -17.17, 1.57], ["Mo", -9.36, -15.59, 0.0], ["Mo", -7.84, -14.05, -1.62], ["Mo", -6.27, -12.47, -3.14], ["Mo", -4.67, -10.89, -4.68], ["Mo", -3.13, -9.35, -6.27], ["Mo", -1.58, -7.78, -7.84], ["Mo", -7.81, -17.16, 1.58], ["Mo", -6.26, -15.61, -0.03], ["Mo", -4.73, -14.03, -1.61], ["Mo", -3.12, -12.48, -3.15], ["Mo", -1.56, -10.91, -4.71], ["Mo", -3.12, -15.62, -0.37], ["Mo", -1.53, -14.03, -1.61], ["Mo", 0.03, -12.5, -3.16], ["Mo", 0.02, -15.63, -0.03], ["Mo", -14.17, -7.76, -4.71], ["Mo", -12.52, -6.22, -6.25], ["Mo", -14.17, -10.92, -1.59], ["Mo", -12.6, -9.32, -3.15], ["Mo", -11.0, -7.77, -4.7], ["Mo", -9.4, -6.24, -6.26], ["Mo", -12.62, -12.54, -0.08], ["Mo", -11.01, -10.93, -1.7], ["Mo", -9.43, -9.35, -3.17], ["Mo", -7.85, -7.8, -4.7], ["Mo", -6.28, -6.26, -6.29], ["Mo", -4.69, -4.71, -7.88], ["Mo", -12.58, -15.61, 3.1], ["Mo", -11.02, -14.08, 1.5], ["Mo", -9.41, -12.52, -0.08], ["Mo", -7.86, -10.93, -1.62], ["Mo", -6.29, -9.36, -3.14], ["Mo", -4.71, -7.78, -4.69], ["Mo", -3.15, -6.24, -6.27], ["Mo", -9.44, -15.61, 3.13], ["Mo", -7.84, -14.05, 1.57], ["Mo", -6.28, -12.49, 0.01], ["Mo", -4.72, -10.93, -1.57], ["Mo", -3.14, -9.36, -3.13], ["Mo", -1.58, -7.8, -4.71], ["Mo", -6.3, -15.6, 3.18], ["Mo", -4.69, -14.1, 1.59], ["Mo", -3.14, -12.5, -0.03], ["Mo", -1.56, -10.93, -1.57], ["Mo", -14.18, -10.94, 1.53], ["Mo", -1.61, -14.12, 1.57], ["Mo", -0.01, -12.52, -0.01], ["Mo", 1.55, -14.11, 1.56], ["Mo", -15.74, -6.23, -3.16], ["Mo", -14.18, -7.79, -1.58], ["Mo", -12.58, -6.22, -3.14], ["Mo", -12.63, -9.35, -0.06], ["Mo", -11.02, -7.79, -1.59], ["Mo", -9.42, -6.23, -3.13], ["Mo", -7.82, -4.64, -4.69], ["Mo", -12.59, -12.48, 3.11], ["Mo", -11.03, -10.95, 1.17], ["Mo", -9.43, -9.35, -0.07], ["Mo", -7.86, -7.81, -1.56], ["Mo", -6.29, -6.26, -3.09], ["Mo", -4.76, -4.65, -4.7], ["Mo", -11.06, -14.11, 4.72], ["Mo", -9.55, -12.52, 3.08], ["Mo", -7.89, -10.95, 1.5], ["Mo", -6.29, -9.38, 0.02], ["Mo", -4.72, -7.82, -1.54], ["Mo", -3.16, -6.25, -3.13], ["Mo", -1.6, -4.69, -4.71], ["Mo", -9.46, -15.68, 6.28], ["Mo", -7.91, -14.09, 4.7], ["Mo", -6.31, -12.47, 3.15], ["Mo", -4.71, -10.96, 1.56], ["Mo", -3.15, -9.39, 0.0], ["Mo", -1.56, -7.82, -1.57], ["Mo", -4.72, -14.05, 4.76], ["Mo", -3.12, -12.53, 3.14], ["Mo", -1.58, -10.98, 1.56], ["Mo", -0.05, -9.39, 0.01], ["Mo", -1.53, -14.07, 4.76], ["Mo", -0.01, -12.56, 3.14], ["Mo", 1.51, -11.02, 1.63], ["Mo", -14.18, -4.68, -1.58], ["Mo", -14.19, -7.81, 1.56], ["Mo", -12.61, -6.26, -0.01], ["Mo", -11.03, -4.68, -1.57], ["Mo", -12.58, -9.42, 3.13], ["Mo", -11.04, -7.8, 1.53], ["Mo", -9.46, -6.25, 0.0], ["Mo", -7.9, -4.71, -1.51], ["Mo", -6.3, -3.14, -2.75], ["Mo", -11.18, -11.02, 5.07], ["Mo", -9.56, -9.43, 3.07], ["Mo", -7.9, -7.83, 1.59], ["Mo", -6.3, -6.27, 0.04], ["Mo", -4.7, -4.73, -1.5], ["Mo", -3.14, -3.15, -3.11], ["Mo", -11.03, -14.12, 7.88], ["Mo", -9.48, -12.67, 6.36], ["Mo", -8.27, -11.02, 4.67], ["Mo", -6.35, -9.42, 3.19], ["Mo", -4.75, -7.83, 1.6], ["Mo", -3.14, -6.27, 0.02], ["Mo", -1.57, -4.71, -1.56], ["Mo", -7.86, -14.09, 7.85], ["Mo", -6.3, -12.48, 6.24], ["Mo", -4.37, -10.93, 4.7], ["Mo", -3.14, -9.36, 3.11], ["Mo", -1.59, -7.82, 1.55], ["Mo", 0.0, -6.26, 0.0], ["Mo", -3.11, -12.53, 6.32], ["Mo", -1.48, -10.96, 4.7], ["Mo", -0.03, -9.4, 3.14], ["Mo", 0.01, -12.53, 6.29], ["Mo", 1.54, -11.0, 4.72], ["Mo", -14.19, -4.71, 1.56], ["Mo", -12.62, -6.28, 3.12], ["Mo", -11.04, -4.69, 1.56], ["Mo", -9.45, -3.12, 0.02], ["Mo", -12.66, -9.38, 6.31], ["Mo", -11.04, -7.8, 4.75], ["Mo", -9.5, -6.24, 3.11], ["Mo", -7.89, -4.7, 1.58], ["Mo", -6.29, -3.15, 0.14], ["Mo", -11.1, -11.02, 7.98], ["Mo", -9.48, -9.75, 6.45], ["Mo", -8.03, -7.85, 4.71], ["Mo", -6.35, -6.29, 3.15], ["Mo", -4.72, -4.72, 1.62], ["Mo", -3.14, -3.15, 0.04], ["Mo", -1.58, -1.6, -1.56], ["Mo", -9.44, -12.5, 9.49], ["Mo", -7.82, -11.01, 7.89], ["Mo", -6.31, -9.46, 6.23], ["Mo", -4.73, -7.76, 4.74], ["Mo", -3.13, -6.25, 3.13], ["Mo", -1.58, -4.7, 1.57], ["Mo", -0.02, -3.13, -0.01], ["Mo", -1.54, -7.82, 4.67], ["Mo", 0.01, -6.23, 3.13], ["Mo", -12.62, -3.12, 3.13], ["Mo", -12.64, -6.2, 6.27], ["Mo", -11.09, -4.63, 4.66], ["Mo", -9.45, -3.11, 3.13], ["Mo", -7.87, -1.56, 1.58], ["Mo", -7.91, -4.63, 4.65], ["Mo", -6.28, -3.14, 3.17], ["Mo", -4.71, -1.59, 1.6], ["Mo", -0.02, -0.02, 0.01]]}, "run_times": ["relaxations with the learned potential PET-MAD, and not DFT, 5 runs (55 to 206 atoms): 24 to 43 s each on 4 vCPUs (AMD EPYC).", "PBEsol relaxation, in VASP, 8 runs (200 to 206 atoms): 682 to 4,442 s each on 32 vCPUs (AMD EPYC, Intel Xeon).", "r²SCAN single point with optical matrix elements, in VASP, 6 runs (200 to 206 atoms): 2,000 to 4,308 s each on 32 vCPUs (AMD EPYC, Intel Xeon).", "PBEsol single point with optical matrix elements, in VASP, 6 runs (200 to 206 atoms): 1,331 to 3,192 s each on 32 vCPUs (AMD EPYC).", "LDA single point with optical matrix elements, in VASP, 6 runs (200 to 206 atoms): 1,107 to 3,271 s each on 32 vCPUs (AMD EPYC)."]}